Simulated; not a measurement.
{"formula": "CsHgScTe3", "space_group": "Cmcm", "property": "orbital make-up of the electronic states", "method": {"name": "r²SCAN+rVV10, with Löwdin's projections of the states", "program": "our DFT code", "known_error": "In our tests on 61 crystals, our DFT code and VASP agreed within 0.05 eV on a centre and 1 point on a share nine times in ten, but another choice of orbitals often changes a share by 10 to 60% of itself, and typically moves a centre by 0.1 eV, or by 0.3 for an early metal's d and 0.7 for a metal's p."}, "notes": ["Our DFT code projects the states on free atoms' orbitals, made orthogonal by Löwdin's method, and our own script averages over energy, so counts and shares are approximate.", "A shell's centre is the mean energy of the middle 80% of its filled states, over all its element's atoms, and its marks are the means around their 10% and 90% points. Its count includes its share of the bonds, so a formally empty shell has one too.", "Energies are from the valence-band top, and states are counted down to −17 eV. A shell may have gaps between its marks, so its centre is a mean and needn't be a level. Weight in a distant band can pull a mark far out, and the centre too.", "The shares of the highest filled and the lowest empty state are means over any states that are degenerate with them. Those within 0.3 eV can differ, since a flatter band nearby can outweigh that state.", "The rest of the states lies in shells that aren't named, such as most elements' outer s, or in no orbital, as between the atoms. Most metals' empty p shells aren't projected on, so their neighbours' counts and shares take in part of that weight.", "The empty d shell of Cs isn't projected on, so the other atoms' shares take in part of that weight.", "The d shell of Sc is wide enough to take in part of the neighbours' states, so its weight in the filled states can be too high.", "These states are calculated without spin–orbit coupling, which would split Cs 5p, Hg 5d and Te 5p.", "The remaining notes are on the crystal's structure and ground state.", "Without spin–orbit coupling, a narrow gap in r²SCAN+rVV10 of a compound of Sb, Te, Hg or Tl can be too wide as well as too narrow.", "With spin–orbit coupling a gap in r²SCAN+rVV10 is usually too narrow, so it needn't be nearer the real one than the gap without."], "structure": {"cell": {"a": 4.349, "b": 16.723, "c": 11.476}, "sites": [["Cs", "4c", 0, 0.2472, 0.25], ["Hg", "4c", 0, 0.5479, 0.25], ["Sc", "4a", 0, 0, 0], ["Te", "4c", 0, 0.9371, 0.25], ["Te", "8f", 0, 0.3798, 0.5339]], "relaxed_in": "r²SCAN+rVV10", "starting_structure": "a calculated one, made by putting other elements into a structure from the Materials Project or the Crystallography Open Database and relaxing it with the learned potential PET-OMat"}, "values": {"filled_shells": {"Cs 5p": {"electrons_per_atom": 6.0, "centre_eV": -9.05, "lower_mark_eV": -9.3, "upper_mark_eV": -8.9}, "Hg 5d": {"electrons_per_atom": 9.9, "centre_eV": -7.38, "lower_mark_eV": -7.7, "upper_mark_eV": -6.8}, "Sc 3d": {"electrons_per_atom": 1.6, "centre_eV": -2.33, "lower_mark_eV": null, "upper_mark_eV": -1.3}, "Te 5s": {"electrons_per_atom": 1.8, "centre_eV": -11.04, "lower_mark_eV": -11.6, "upper_mark_eV": -8.0}, "Te 5p": {"electrons_per_atom": 4.8, "centre_eV": -2.25, "lower_mark_eV": -4.6, "upper_mark_eV": -1.0}}, "shares_within_0.3_eV_of_the_valence_band_top_percent": {"Te 5p": 92, "Hg 5d": 3, "Sc 3d": 3, "the rest": 2}, "shares_within_0.3_eV_of_the_conduction_band_bottom_percent": {"Sc 3d": 82, "Te 5p": 6, "Te 5s": 1, "the rest": 11}, "shares_of_the_highest_filled_state_percent": {"Te 5p": 95, "Hg 5d": 3, "the rest": 1}, "shares_of_the_lowest_empty_state_percent": {"Sc 3d": 61, "Te 5p": 9, "Te 5s": 2, "the rest": 27}}, "ground_state": {"method": "r²SCAN+rVV10", "program": "our DFT code", "energy_above_hull_meV_per_atom": 4, "magnetic_order": "none"}, "notes_on_the_results": {"notes": ["Part of Sc 3d lies far down, among the s bands, which pull its lower mark down to −7.0 eV, so that isn't given as a value.", "The highest energy at which Cs 5p holds most of the states is −8.80 eV, and the next band begins 1.20 eV above that."]}, "run_times": {"this_property": ["Our DFT code, r²SCAN+rVV10 single point with density of states (12 atoms, 108 k-points, 845-point k-mesh for the density of states): 67 s on 16 vCPUs (Intel Xeon)."]}}